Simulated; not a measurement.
{"formula": "Bi2CuO4", "space_group": "P4/ncc", "property": "core-level binding energy in X-ray photoemission", "of": {"line": "O 1s"}, "method": {"name": "HSE06 without the valence electrons' spin–orbit coupling, with a core electron taken out of one atom in a supercell of 56 atoms, and the valence electrons relaxed (ΔSCF)", "program": "dft", "known_error": "In our tests without moments, this calculation in HSE06 missed 25 measured lines of B to Ti by 0.45 eV on average, mostly on the low side."}, "notes": ["The spins were started in the crystal's antiferromagnetic order.", "Counted from the valence band's top, an energy tells as much of that top as of the atom's charge, and a spectrum that is counted from the Fermi level would lie higher.", "The energies are the calculation's own, with no measured line to set their scale. In the supercell, the DFT code's search for a lower state of the electrons was off. Satellites, vibrations and surfaces are left out.", "The remaining notes are on the crystal's structure and ground state.", "r²SCAN can choose the wrong magnetic order, or give one to a crystal that really has none."], "caution": "The crystal's structure or ground state is in some doubt; see the notes after the results.", "structure": {"origin_choice": 2, "cell": {"a": 8.497, "c": 5.849}, "sites": [["Bi", "8f", 0.0815, 0.9185, 0.25], ["Cu", "4c", 0.25, 0.25, 0.0772], ["O", "16g", 0.0488, 0.1439, 0.0895]], "relaxed_in": "r²SCAN", "starting_structure": "a measured one from the Crystallography Open Database"}, "values": {"binding_energy_from_the_valence_band_top_eV": 527.23, "counted_from": "the valence band's top"}, "ground_state": {"method": "r²SCAN", "program": "dft", "energy_above_hull_meV_per_atom": 0, "magnetic_order": "antiferromagnetic"}, "notes_on_the_results": {"notes": ["The same calculation in plain r²SCAN gives 528.83 eV. Part of that difference is the core's own, and alike in all of the element's crystals.", "The hole leaves the supercell charged. The DFT code adds 0.33 eV for its periodic images, with the electrons' permittivity of 6.2 to 6.9 that it gives in PBEsol+U.", "The remaining notes are on the crystal's structure and ground state.", "Without a U, the gap in r²SCAN of a compound with moments on an open d shell can be several times too narrow."]}, "run_times": {"this_property": ["HSE06 single point (28 atoms, 16 k-points, spin-polarised): 2.0 min on 16 vCPUs (AMD EPYC).", "PBEsol+U DFPT permittivity and Born charges with their ground state (28 atoms, 54 k-points, 96-point k-mesh for the field's response in a reduced basis, spin-polarised): 7.4 min on 16 vCPUs (AMD EPYC).", "pydefect, image-charge correction: 1 s on 4 vCPUs (AMD EPYC).", "HSE06 ΔSCF core-level binding energy from a ground state and a core-hole run (56 atoms, 2×2×2 k-mesh, spin-polarised): 21 min on 32 vCPUs (AMD EPYC).", "r²SCAN single point (28 atoms, 16 k-points, spin-polarised): 16 s on 4 vCPUs (AMD EPYC).", "r²SCAN ΔSCF core-level binding energy from a ground state and a core-hole run (56 atoms, 2×2×2 k-mesh, spin-polarised): 2.2 min on 16 vCPUs (AMD EPYC).", "Together these used 14 vCPU-hours."]}}